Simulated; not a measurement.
{"formula": "BaFeF5", "space_group": "C2/c", "property": "magnetic ordering temperature, exchange couplings and magnons", "method": {"name": "r²SCAN+U (U = 2.5 eV on Fe) fit to collinear orders' energies, with a classical Monte Carlo", "program": "The DFT code and UppASD 6.0.2", "known_error": "On oxides and fluorides with a U it was mostly too low, and came within a quarter of the measured ordering temperature for 7 of 9 in our first test but only 1 of 11 in a second, where it gave 0.1 to 2 times the measured one, and it was far too high for a ferromagnetic iodide."}, "notes": ["The couplings are from the energies of collinear orders, with the relaxed crystal held. 15 runs were made, in cells of up to 28 atoms. The k-meshes have 24 to 45 points.", "The magnons are from linear spin-wave theory without anisotropy.", "The Curie–Weiss temperature is much rougher than an ordering temperature, and can have the wrong sign where couplings compete.", "A coupling's neighbours are the number of such pairs that an atom of its first site has, on average.", "With the same couplings, quantum spins S would have mean-field and Curie–Weiss temperatures (S + 1)/S times as large as these classical ones.", "With a U the couplings and magnons may still be too strong. Classical spins order too low, which can hide that in the temperature.", "The remaining notes are on the crystal's structure and ground state.", "In our tests on five chlorides and bromides, the gap in r²SCAN with a U was up to 1.5 eV too narrow. We have tested no fluoride, whose gap may be several eV too narrow.", "r²SCAN+U can choose the wrong magnetic order, or give one to a crystal that really has none."], "values": {"neel_temperature_K": 21, "mean_field_temperature_K": 121, "curie_weiss_temperature_K": -123, "model_keeps_the_order": true, "magnon_bandwidth_meV": 12, "fastest_magnon_speed_km_per_s": 7.1, "slowest_magnon_speed_km_per_s": 0.92, "mean_spins_with_what_they_induce_μB": {"Fe": 5.0}, "chief_couplings": [{"pair": "Fe–Fe", "distance_Å": 3.81, "neighbours": 2, "spins": "opposed", "J_meV": -15.5}, {"pair": "Fe–Fe", "distance_Å": 5.27, "neighbours": 2, "spins": "opposed", "J_meV": -0.15}, {"pair": "Fe–Fe", "distance_Å": 5.27, "neighbours": 2, "spins": "opposed", "J_meV": -0.14}, {"pair": "Fe–Fe", "distance_Å": 6.38, "neighbours": 4, "spins": "parallel", "J_meV": -0.01}, {"pair": "Fe–Fe", "distance_Å": 7.62, "neighbours": 2, "spins": "parallel", "J_meV": -0.12}]}, "measured": ["Measured on BaFeF5 (phase not stated): Curie-Weiss temperature -78 K (magnetic susceptibility).", "Measured on BaFeF5 (phase not stated): Néel temperature 35 K (weak ferromagnetic component, magnetisation).", "Measured on BaFeF5 (tetragonal, I4): Néel temperature 35 K (magnetometry)."], "structure": {"cell": {"a": 7.471, "b": 7.443, "c": 7.622, "beta": 93.32}, "sites": [["Ba", "4e", 0, 0.4575, 0.25], ["Fe", "4a", 0, 0, 0], ["F", "4e", 0, 0.0834, 0.25], ["F", "8f", 0.0573, 0.2423, 0.5641], ["F", "8f", 0.2514, 0.0515, 0.9976]], "relaxed_in": "r²SCAN+U (U = 2.5 eV on Fe)", "starting_structure": "a calculated one from the Alexandria database"}, "ground_state": {"method": "r²SCAN+U", "program": "dft", "energy_above_hull_meV_per_atom": 36, "magnetic_order": "antiferromagnetic"}, "notes_on_the_results": {"notes": ["They are fitted to E = −Σ J e·e over pairs of unit vectors, so a positive J favours parallel spins. There are 6 couplings, out to 7.6 Å, which take in those of longer bonds. Of the couplings, 1 is too small to tell from none, and taken as none. The fit has no separate term for 2 bonds within that reach, the shortest at 6.63 Å, so their couplings are either missing or taken in by others. The fit misses the energies by 0.02 meV per spin, where those energies span 32 meV per spin.", "All of one atom's couplings add up to: Fe +31.2 meV. In such a sum each counts as positive where it favours this order. In the model, parallel spins lie 32 meV per spin above this order, with the structure held.", "In the model this order is stable against every small turn, so no spiral, canting or other order lies lower.", "The remaining notes are on the crystal's structure and ground state.", "The crystal lies 36 meV per atom above another structure of this formula, a measured one (COD 1000122) in space group P2_1/c."]}, "run_times": {"this_property": ["r²SCAN+U single point, 13 runs (28 atoms, spin-polarised): from 9 s (3×3×3 k-mesh) to 37 s (30 k-points) on 16 vCPUs (Intel Xeon), summing to 3.9 min.", "r²SCAN+U single point, 2 runs (14 atoms, 45 k-points, spin-polarised): 32 to 41 s each on 4 vCPUs (Intel Xeon).", "UppASD, classical Heisenberg Monte Carlo temperature scan with the model's ground state and spin waves (4 spins and 24 couplings per cell, supercells of some thousands of spins): 24 s on 16 vCPUs (AMD EPYC).", "Together these used 74 vCPU-minutes."]}}